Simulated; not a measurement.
{"formula": "ZnGeSb2", "space_group": "I-42d", "property": "relaxed structure and formation energy", "method": {"name": "r²SCAN+rVV10", "program": "dft", "known_error": "On compounds with a large volume per atom in our tests, it missed measured formation enthalpies by 0.06 eV per atom and volumes by 1.7% on average."}, "notes": ["A learned potential took the relaxation's first steps, and DFT finished it. No distortion of lower symmetry was looked for, except any that an order of spins or orbitals brings, so the crystal may be unstable against one.", "The values with spin–orbit coupling rest on a further run, with no atom moved. All the others leave it out.", "The hull is built from a list of measured and predicted phases of these elements, in the same method. Most of those were relaxed by a learned potential and then loosely by DFT, which in a few left the potential's cell as it was.", "The formation energy is relative to hcp Zn, diamond Ge and rhombohedral Sb.", "Our list of phases has no other structure of this formula, so none was compared.", "With spin–orbit coupling a gap in r²SCAN+rVV10 is usually too narrow, so it needn't be nearer the real one than the gap without."], "caution": "Some of these results are doubtful; see the notes after them.", "structure": {"cell": {"a": 6.092, "c": 12.095}, "sites": [["Zn", "4a", 0, 0, 0], ["Ge", "4b", 0, 0, 0.5], ["Sb", "8d", 0.2453, 0.25, 0.125]], "relaxed_in": "r²SCAN+rVV10", "before_relaxation": {"source": "a calculated one, made by putting other elements into a structure from the Materials Project or the Crystallography Open Database and relaxing it with the learned potential PET-OMat", "space_group": "I-42d", "cell": {"a": 6.195, "c": 12.345}, "sites": [["Zn", "4a", 0, 0, 0], ["Ge", "4b", 0, 0, 0.5], ["Sb", "8d", 0.2455, 0.25, 0.125]]}}, "values": {"formation_energy_eV_per_atom": -0.028, "energy_above_hull_meV_per_atom": 15, "cohesive_energy_eV_per_atom": 2.86, "band_gap_eV": 0.23, "gap_is_direct": true, "least_direct_gap_eV": 0.23, "density_g_per_cm3": 5.65, "volume_Å3_per_atom": 28.05, "magnetic_order": "none", "formation_energy_with_spin_orbit_eV_per_atom": -0.027, "band_gap_with_spin_orbit_eV": 0.0, "dimensions_of_bonding": 3, "is_polar": false, "nearest_neighbours_Å": {"Zn–Sb": 2.61, "Ge–Sb": 2.65}, "neighbours": {"Zn": "4 Sb at 2.61 Å [tetrahedron]", "Ge": "4 Sb at 2.65 Å [tetrahedron]", "Sb": "2 Zn at 2.61 Å and 2 Ge at 2.65 Å"}, "lowest_mixture_of_other_formulas": [{"formula": "ZnSb2", "space_group": "P2_1/c", "share_of_atoms": 0.75, "formation_energy_eV_per_atom": -0.056, "structure_is_by_analogy": true}, {"formula": "Ge", "share_of_atoms": 0.25}], "energy_above_that_mixture_meV_per_atom": 15}, "notes_on_the_results": {"notes": ["With a gap as narrow as this crystal's, r²SCAN+rVV10 can put the wrong valley lowest, as it does in Ge.", "The relaxed crystal is itself among the listed phases, one built by analogy with a form of ZnSnSb₂.", "No moments survive from a start with parallel spins.", "The band gap is direct, at Γ.", "With spin–orbit coupling any gap is at most 0.05 eV.", "In r²SCAN+rVV10, a gap as narrow as this crystal's is often half the real one, or less."]}, "run_times": {"relaxation_and_ground_state": ["r²SCAN+rVV10 single point, 6 runs (8 atoms): from 7 s (75 k-points, light settings) to 40 s (36 k-points, spin-polarised) on 4 vCPUs (AMD EPYC), summing to 2.0 min.", "r²SCAN+rVV10 relaxation (8 atoms, 75 k-points, 4 steps): 55 s on 4 vCPUs (AMD EPYC).", "r²SCAN+rVV10 single point with band energies, 3 runs (8 atoms, 5×5×5 k-mesh): from 18 s (bands at 3 k-points) to 33 s (bands at 70 k-points) on 4 vCPUs (AMD EPYC), summing to 72 s.", "r²SCAN+rVV10+SOC single point with band energies (8 atoms, 75 k-points, bands at 8 k-points): 30 s on 16 vCPUs (AMD EPYC).", "Together these used 25 vCPU-minutes."]}}